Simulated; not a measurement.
{"formula": "V2Rh3Ge", "space_group": "Cmmm", "property": "relaxed structure and formation energy", "method": {"name": "r²SCAN", "program": "dft", "known_error": "On magnetic metals in our tests, it missed measured formation enthalpies by 0.08 eV per atom and volumes by 2% on average. Its competing phases and elements may have used any of our builds. Put on one zero, their energies agreed within 0.13 meV per atom in nine of ten, but about one magnetic run in fifty ended in another state."}, "notes": ["A learned potential took the relaxation's first steps, and DFT finished it. No distortion of lower symmetry was looked for, except any that an order of spins or orbitals brings, so the crystal may be unstable against one.", "The hull is built from a list of measured and predicted phases of these elements, in the same method. Most of those were relaxed by a learned potential and then loosely by DFT, which in a few left the potential's cell as it was.", "In our tests the cohesive energies of 22 transition metals missed by 0.4 eV per atom on average, and a compound carries its elements' errors in proportion.", "The states at the Fermi level are averaged over about 0.1 eV.", "A label such as V1 counts that element's sites, in the structure's order.", "The formation energy is relative to bcc V, fcc Rh and diamond Ge.", "Our list of phases has no other structure of this formula, so none was compared.", "r²SCAN can give a metal moments that are too large, or that the real one lacks, and can choose the wrong order."], "caution": "Some of these results are doubtful; see the notes after them.", "values": {"formation_energy_eV_per_atom": -0.452, "energy_above_hull_meV_per_atom": 62, "cohesive_energy_eV_per_atom": 5.38, "band_gap_eV": 0.0, "states_at_fermi_level_per_eV_per_atom": 0.45, "unenhanced_sommerfeld_coefficient_mJ_per_K2_per_mol_of_atoms": 1.06, "density_g_per_cm3": 9.78, "volume_Å3_per_atom": 13.68, "magnetic_order": "ferrimagnetic", "kind_of_order_is_decided_in_this_method": false, "net_moment_μB_per_formula_unit": 0.76, "dimensions_of_bonding": 3, "is_polar": false, "nearest_neighbours_Å": {"Rh–Ge": 2.58, "V–Rh": 2.6}, "neighbours": {"V1": "8 Rh (4 at 2.61 and 4 at 2.72 Å) and 4 V at 2.82 Å [cuboctahedron]", "V2": "8 Rh (4 at 2.60 and 4 at 2.66 Å) and 4 Ge at 2.70 Å [cuboctahedron]", "V3": "8 Rh (2 at 2.66, 2 at 2.67 and 4 at 2.70 Å) and 4 V (2 at 2.72 and 2 at 2.82 Å) [cuboctahedron]", "Rh1": "2 Ge at 2.58 Å, 6 V (2 at 2.61 and 4 at 2.66 Å) and 4 Rh at 2.80 Å [cuboctahedron]", "Rh2": "3 Ge (2 at 2.58 and 1 at 2.68 Å), 5 V at 2.60 to 2.72 Å and 4 Rh (2 at 2.77 and 2 at 2.80 Å) [cuboctahedron]", "Ge": "8 Rh (6 at 2.58 and 2 at 2.68 Å), 2 V at 2.70 Å and 2 Ge at 2.98 Å [cuboctahedron]"}, "lowest_mixture_of_other_formulas": [{"formula": "V5Rh6Ge", "space_group": "Immm", "share_of_atoms": 0.5, "formation_energy_eV_per_atom": -0.492, "structure_is_from": "Alexandria"}, {"formula": "Rh2VGe", "space_group": "I4/mmm", "share_of_atoms": 0.5, "formation_energy_eV_per_atom": -0.535, "structure_is_by_analogy": true}], "energy_above_that_mixture_meV_per_atom": 62}, "structure": {"cell": {"a": 3.922, "b": 11.9, "c": 7.035}, "sites": [["V", "2a", 0, 0, 0], ["V", "2d", 0, 0, 0.5], ["V", "4i", 0, 0.3293, 0], ["Rh", "4l", 0, 0.5, 0.2452], ["Rh", "8n", 0, 0.1678, 0.2635], ["Ge", "4j", 0, 0.3443, 0.5]], "relaxed_in": "r²SCAN", "before_relaxation": {"source": "a calculated one from the Alexandria database", "space_group": "Cmmm", "cell": {"a": 3.925, "b": 11.885, "c": 7.168}, "sites": [["V", "2a", 0, 0, 0], ["V", "2d", 0, 0, 0.5], ["V", "4i", 0, 0.3313, 0], ["Rh", "4l", 0, 0.5, 0.2413], ["Rh", "8n", 0, 0.1665, 0.2586], ["Ge", "4j", 0, 0.345, 0.5]]}}, "notes_on_the_results": {"notes": ["The magnetic order is undecided, since the lowest states are too close to rank with confidence."]}, "run_times": {"relaxation_and_ground_state": ["The learned potential PET-OMat, first guess at the structure, which DFT may not use (12 atoms): 8 s on 4 vCPUs (AMD EPYC).", "r²SCAN single point, 3 runs (12 atoms): from 8 s (300 k-points, light settings) to 21 s (72 k-points, spin-polarised) on 4 vCPUs (AMD EPYC), summing to 37 s.", "r²SCAN single point, 41 runs (spin-polarised): from 6 s (12 atoms, 300 k-points, light settings) to 2.3 min (48 atoms, 160 k-points) on 16 vCPUs, summing to 24 min.", "r²SCAN relaxation, 2 runs (12 atoms, 240 k-points, spin-polarised): 41 s (3 steps) and 91 s (6 steps) on 16 vCPUs (AMD EPYC).", "r²SCAN relaxation, 8 runs (spin-polarised): from 23 s (12 atoms, 540 k-points, 6 steps) to 2.6 min (48 atoms, 72 k-points, 7 steps) on 16 vCPUs, summing to 9.6 min.", "r²SCAN single point (12 atoms, 300 k-points, spin-polarised, light settings): 3.5 min on 16 vCPUs (Intel Xeon).", "r²SCAN single point with band energies (12 atoms, 640 k-points, bands at 244 k-points, spin-polarised): 40 s on 16 vCPUs (AMD EPYC).", "Together these used 11 vCPU-hours."]}}